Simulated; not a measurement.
{"material": "amorphous C₈₅Si₁₀H₅ at 2.803 g/cm³", "nominal_atomic_percent": {"C": 85.0, "H": 5.0, "Si": 10.0}, "how_its_cells_were_made": "Learned potentials (NEPs) cooled 6 melts of about 104 atoms (starting temperature 4000 K) at 140 to 560 K/ps, at the stated density. Of several coolings of each, the amorphous one of lowest energy was annealed by the learned potential PET-MAD. The amorphous ones were 5 from NEP89. VASP, in r²SCAN+rVV10 without spin, then relaxed each glass's atoms at 0 K. Springs hindered gas molecules from forming while it was hot. The density is an input. So fast a quench leaves far more dangling bonds than a real film has, and the composition may really crystallise or unmix.", "remarks": ["Some of these results are doubtful; see the notes after them."], "cell": "Number 2 of 5. One cell's values scatter about the glass's.", "atoms_in_the_cell": {"C": 89, "H": 6, "Si": 10}, "structure": {"method": "A learned potential's quench, last relaxed in r²SCAN+rVV10 by our DFT code.", "cubic_cell_side_angstrom": 9.296, "positions_angstrom": {"C": [[5.91, 2.75, 5.55], [7.27, 0.52, 8.42], [5.82, 2.29, 4.1], [3.59, 8.63, 4.77], [6.1, 6.36, 1.03], [7.39, 8.95, 7.13], [3.74, 8.02, 0.99], [0.1, 8.01, 0.52], [7.97, 5.78, 6.27], [0.2, 7.08, 3.11], [0.33, 6.53, 4.48], [7.12, 4.4, 2.22], [1.27, 8.15, 1.27], [2.63, 0.95, 0.69], [3.46, 8.12, 3.47], [2.56, 6.53, 5.74], [7.85, 3.57, 3.42], [5.05, 1.06, 3.78], [7.71, 0.89, 6.11], [3.52, 4.32, 4.81], [7.16, 6.91, 0.26], [3.85, 5.55, 5.7], [5.03, 5.69, 3.13], [0.56, 4.84, 8.73], [2.44, 6.12, 0.13], [7.1, 6.9, 2.96], [8.52, 4.89, 9.25], [1.87, 6.84, 8.24], [7.73, 4.36, 4.62], [6.75, 3.99, 5.59], [4.95, 5.85, 8.25], [6.08, 3.96, 8.75], [5.0, 6.38, 5.52], [6.3, 5.11, 7.91], [5.36, 4.24, 0.58], [7.76, 2.63, 0.7], [2.57, 6.93, 3.24], [7.9, 0.15, 4.79], [7.67, 5.81, 8.56], [2.38, 8.73, 0.47], [6.27, 0.22, 0.28], [2.65, 1.92, 8.83], [1.62, 5.1, 0.42], [8.64, 8.01, 7.28], [7.96, 0.91, 3.44], [1.77, 8.37, 8.24], [8.82, 0.73, 8.66], [5.96, 0.93, 1.43], [6.73, 1.81, 7.88], [9.04, 1.78, 0.5], [6.94, 2.83, 8.72], [2.19, 4.55, 4.08], [1.86, 6.14, 4.44], [4.49, 0.44, 4.91], [1.5, 4.49, 1.65], [6.84, 8.44, 4.9], [5.83, 3.55, 1.81], [0.2, 8.63, 8.47], [6.38, 5.8, 2.34], [1.38, 7.43, 2.47], [5.24, 0.55, 6.22], [8.31, 7.39, 1.03], [2.89, 8.01, 5.84], [0.28, 4.01, 1.96], [2.62, 4.61, 2.6], [6.65, 2.23, 1.77], [2.35, 8.97, 6.89], [4.9, 5.74, 0.44], [6.48, 7.45, 4.03], [4.99, 7.22, 7.81], [0.7, 5.95, 7.73], [1.16, 3.4, 4.23], [3.61, 6.43, 1.01], [1.99, 5.97, 7.02], [3.47, 5.91, 2.45], [5.01, 0.46, 2.49], [0.07, 3.3, 3.17], [7.12, 2.22, 3.28], [4.12, 8.62, 2.35], [8.53, 5.51, 5.03], [1.24, 0.45, 6.02], [6.34, 1.62, 6.43], [8.25, 4.1, 1.16], [8.55, 6.48, 7.42], [6.17, 8.52, 6.23], [8.33, 7.17, 2.4], [5.36, 7.34, 6.52], [6.88, 4.94, 6.59], [5.39, 6.55, 4.27]], "H": [[3.33, 2.74, 9.12], [3.25, 3.69, 2.41], [1.95, 1.27, 1.55], [3.59, 1.08, 1.17], [7.53, 0.2, 2.73], [6.83, 7.62, 8.83]], "Si": [[3.72, 0.83, 7.54], [0.23, 1.48, 2.44], [3.51, 4.88, 7.4], [9.28, 1.56, 6.93], [0.93, 2.81, 8.56], [4.91, 3.86, 3.47], [0.07, 8.33, 5.49], [4.81, 8.63, 8.93], [1.95, 1.92, 5.03], [3.85, 2.96, 6.08]]}}, "density": {"method": "It's an input.", "g_per_cm3": 2.8}, "pressure": {"method": "The static pressure at that density, in r²SCAN+rVV10 by our DFT code.", "known_error": "It was within 1.5 GPa of VASP's in 19 films. It depends on the quench, and isn't a prediction of a deposited film's stress.", "gpa": 4.5}, "thermal_conductivity": {"method": "Calculated by the harmonic theory of Allen and Feldman, in r²SCAN+rVV10 without spin, by our plane-wave PAW DFT code. That relaxed the cell's atoms again at its volume, to 0.003 eV/Å, and found its force constants by perturbation theory, at 500 eV and the k-point (¼, ¼, ¼). They were interpolated to 4×4×4 wavevectors. The long-ranged forces of the Born charges are left out in this cell, where the filled and empty levels at that k-point, which may be a defect's, lie within 0.5 eV, and the levels there are smeared by 0.05 eV. A mode's diffusivity sums its couplings to the others by the heat flux, and we gave that sum's delta function a Gaussian's standard deviation of 2.6 meV, which is four spacings of the lower half of the modes. The modes have Bose–Einstein statistics, and the structure is frozen at every temperature. Anharmonicity, the long free paths of sound waves, any electrons' heat and a film's interfaces are left out.", "known_error": "It failed its check, and can read far too low. For 17 films of silicon nitride, silicon and carbon at room temperature, it gave a median 0.7 of the measured value, and 0.4 to 1.0 for eight in ten. It told them apart no better than one constant does. Hydrogenated silicon came out at a third of the measured value, and a bulk diamond-like carbon at under a tenth. Three carbon films read 0.8 to 1.5 at room temperature, and 0.4 to 0.9 at 100 K.", "cautions": ["Some of these results are doubtful; see the notes after them."], "at_300_k_w_per_m_k": 1.52, "along_x_y_and_z_at_300_k_w_per_m_k": [1.44, 1.32, 1.8], "by_temperature_w_per_m_k": {"100 K": 0.388, "150 K": 0.703, "200 K": 1.01, "250 K": 1.29, "300 K": 1.52, "400 K": 1.87, "500 K": 2.1, "600 K": 2.25}, "notes_on_the_results": {"cautions": ["In this cell, halving or doubling the Gaussian changes the value at 100 K by 28%."]}}, "notes_on_the_results": {"remarks": ["1 of the 6 melts ended with crystallites or stacked layers, and is left out."]}, "run_times": ["r²SCAN+rVV10 relaxation, perturbation theory and Allen–Feldman sums in our DFT code (105 atoms): 339 s on 16 vCPUs (AMD EPYC)."]}